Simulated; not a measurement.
{"formula": "Sc4HfZr3", "space_group": "C2/m", "property": "Bader charges", "method": {"name": "r²SCAN, with Bader's analysis of the density", "program": "our DFT code", "known_error": "In our tests on over 100 crystals, our DFT code's and VASP's mean charges of an element differed by 0.01 e in the median, and by about 0.3 e at most, in perchlorates, where our DFT code's match a calculation with all the electrons."}, "notes": ["Sites are numbered by element in the order of the structure's list, and are given only where an element's atoms differ by 0.05 e or more.", "A Bader charge is not an oxidation state: in a salt it's usually smaller, and in an alloy it also counts how the atoms share the space.", "Our own script averages the atoms' charges, and gives any maximum of the density on a bond between two like atoms of a non-metal or metalloid to those atoms.", "Electrons between the atoms, as in an electride, count as an atom's unless the density has a maximum there.", "The values leave out spin–orbit coupling."], "caution": "The crystal's structure or ground state is in some doubt; see the notes after the results.", "structure": {"cell": {"a": 21.594, "b": 3.236, "c": 5.611, "beta": 105.07}, "sites": [["Sc", "4i", 0.1251, 0, 0.4579], ["Sc", "4i", 0.376, 0, 0.0426], ["Hf", "2a", 0, 0, 0], ["Zr", "2d", 0, 0.5, 0.5], ["Zr", "4i", 0.2493, 0, 0.249]], "relaxed_in": "r²SCAN", "starting_structure": "a calculated one from the Alexandria database"}, "values": {"mean_charges_e": {"Sc": 0.99, "Hf": -1.47, "Zr": -0.83}, "charges_of_unlike_sites_e": {"Zr1": -0.76, "Zr2": -0.87}, "mean_basin_volumes_Å3": {"Sc": 15.4, "Hf": 35.1, "Zr": 30.8}}, "ground_state": {"method": "r²SCAN", "program": "our DFT code", "energy_above_hull_meV_per_atom": 69, "magnetic_order": "ferromagnetic", "kind_of_order_is_decided_in_this_method": false}, "notes_on_the_results": {"notes": ["The remaining notes are on the crystal's structure and ground state.", "Another structure of this formula, one from Alexandria in space group Pmn2_1, lies 47 meV per atom below the crystal.", "The magnetic order is undecided, since the lowest states are too close to rank with confidence. DFT often gives a metal weak moments that the real one lacks, so this one's may not be real."]}, "run_times": {"this_property": ["Our DFT code, r²SCAN single point with Bader charges (8 atoms, 512 k-points, spin-polarised): 56 s on 16 vCPUs (AMD EPYC)."]}}